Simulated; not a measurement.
{"formula": "Ca4CeN4", "space_group": "C2/m", "property": "effective masses", "method": {"name": "r²SCAN without spin–orbit coupling or phonons, as the bare bands' conductivity masses, averaged over each edge's carriers at 300 K", "program": "The DFT code and BoltzTraP2 26.3.1", "known_error": "We have no test on f bands, whose masses depend strongly on the functional."}, "notes": ["A carrier's mass is the harmonic mean over directions.", "The distance to the next band is the least at one k-point, among the states within 0.1 eV of the edge.", "Coordinates of k are in the reciprocal axes of the conventional cell."], "caution": "Some of these results are doubtful; see the notes after them.", "structure": {"cell": {"a": 11.791, "b": 3.59, "c": 8.854, "beta": 121.24}, "sites": [["Ca", "4i", 0.2046, 0, 0.8184], ["Ca", "4i", 0.3752, 0, 0.6203], ["Ce", "2a", 0, 0, 0], ["N", "4i", 0.2117, 0, 0.2953], ["N", "4i", 0.417, 0, 0.1]], "relaxed_in": "r²SCAN", "starting_structure": "a calculated one from the Alexandria database"}, "values": {"electron_mass_mₑ": 0.54, "electron_masses_by_direction_mₑ": {"at 16° from the normal to the bc plane": 0.41, "along b": 0.6, "at 16° from c": 0.7}, "electron_density_of_states_mass_mₑ": 0.51, "effective_density_of_conduction_states_at_300_K_per_cm3": 9e+18, "conduction_bottom_at": "Γ", "distance_to_the_next_conduction_band_eV": 0.95, "hole_mass_mₑ": 1.6, "hole_masses_by_direction_mₑ": {"along b": 0.69, "at 4° from [10−1]": 3.0, "at 21° from the normal to the ab plane": 6.9}, "hole_density_of_states_mass_mₑ": 2.3, "effective_density_of_valence_states_at_300_K_per_cm3": 8.5e+19, "valence_top_at": "zone-boundary point k = (1, 0, 0)", "distance_to_the_next_valence_band_eV": 0.09}, "ground_state": {"method": "r²SCAN", "program": "dft", "energy_above_hull_meV_per_atom": 40, "magnetic_order": "none"}, "notes_on_the_results": {"notes": ["The gap of these bands, 0.63 eV, is well under HSE06's with spin–orbit coupling, 1.12, so their edges may be other states than the real ones, or have other shapes.", "The conduction band may be cerium's 4f, which r²SCAN misplaces.", "The remaining notes are on the crystal's structure and ground state.", "At its size, the gap in r²SCAN is typically 20 to 40% too narrow, by our tests, and can be under half the real one."]}, "run_times": {"this_property": ["r²SCAN single point with band energies (9 atoms, 144 k-points, bands at 111 k-points): 28 s on 4 vCPUs (Intel Xeon).", "r²SCAN single point with band energies, 4 runs (9 atoms, 144 k-points): from 14 s (bands at 259 k-points) to 20 s (bands at 320 k-points) on 16 vCPUs (Intel Xeon), summing to 68 s.", "BoltzTraP2, band interpolation and Boltzmann transport (9 atoms, 5 bands, 630 irreducible k-points): 12 s on 4 vCPUs (AMD EPYC).", "Together these used 21 vCPU-minutes."]}}